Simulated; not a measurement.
{"formula": "GaCr3Se5", "space_group": "C2/m", "property": "band gap", "method": {"name": "HSE06, without phonons or spin–orbit coupling", "program": "dft", "known_error": "In our tests on 44 magnetic insulators of 3d metals, HSE06 missed the measured gap, mostly an edge of absorption, by 0.7 eV on average, and was usually too wide."}, "notes": ["The least direct gap is taken within one spin.", "HSE06's band edges were sought on its k-mesh, at points where the ground state's bands lie at or near their edges, and where its own levels pointed to a narrower gap. So a place that symmetry doesn't fix is usually taken from those bands, and is only rough.", "HSE06 can open a false gap in a magnetic chalcogenide, pnictide or intermetallic compound of V, Cr, Fe, Co or Ni that is really a metal, or make a real gap far too wide: in one of our tests three times the measured one.", "Coordinates of k are in the reciprocal axes of the conventional cell.", "The remaining notes are on the crystal's structure and ground state.", "r²SCAN can choose the wrong magnetic order, or give one to a crystal that really has none."], "caution": "The crystal's structure or ground state is in some doubt; see the notes after the results.", "structure": {"cell": {"a": 20.248, "b": 3.657, "c": 12.726, "beta": 121.9}, "sites": [["Ga", "4i", 0.2152, 0, 0.2733], ["Cr", "2a", 0, 0, 0], ["Cr", "2c", 0, 0, 0.5], ["Cr", "4i", 0.3363, 0, 0.1131], ["Cr", "4i", 0.4823, 0, 0.7227], ["Se", "4i", 0.0748, 0, 0.8902], ["Se", "4i", 0.0941, 0, 0.4226], ["Se", "4i", 0.2477, 0, 0.8823], ["Se", "4i", 0.4163, 0, 0.8456], ["Se", "4i", 0.4228, 0, 0.3489]], "relaxed_in": "r²SCAN", "starting_structure": "a guess, made by putting other elements into another crystal's structure, and relaxing or resizing it with learned potentials"}, "values": {"band_gap_eV": 0.73, "gap_type": "indirect", "valence_top_at": "Γ", "conduction_bottom_at": "near k = (0, 0.4, 0)", "least_direct_gap_eV": 1.13, "least_direct_gap_at": "near k = (1, 0.17, −0.5)"}, "ground_state": {"method": "r²SCAN", "program": "dft", "energy_above_hull_meV_per_atom": 90, "band_gap_eV": 0.15, "magnetic_order": "ferromagnetic"}, "notes_on_the_results": {"notes": ["Both edges belong to the majority spin.", "The remaining notes are on the crystal's structure and ground state.", "Calculated moments can open a gap as narrow as this crystal's in one that is really a metal, as r²SCAN's do in TaSe₂, though a real gap may also be wider."]}, "run_times": {"this_property": ["HSE06 single point with band energies, 2 runs (18 atoms, 24 k-points, bands at 5 k-points, spin-polarised): 1.8 to 2.1 min each on 16 vCPUs (AMD EPYC).", "PBEsol+U single point, 6 runs (18 atoms, 12 k-points, spin-polarised): 14 to 29 s each on 4 vCPUs (AMD EPYC), summing to 2.5 min.", "PBEsol+U search for the lowest filling of the orbitals (18 atoms, 12 k-points, spin-polarised, light settings): 5.7 min on 4 vCPUs (AMD EPYC).", "Together these used 95 vCPU-minutes."]}}